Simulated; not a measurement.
{"defect": "B in place of Si", "passivant": "H", "place": "0.7 Å into the Si from interface 1, Si(001) under Si₃N₄", "stack": "Si₃N₄ on Si(001)", "series": ["H beside B on the Si site of Si in a stack of Si₃N₄ on Si(001), by its depth at interface 1, Si(001) under Si₃N₄"], "model": "The clean cell has 253 atoms and is 11.5 × 11.5 Å in the plane. It repeats 19 Å of Si and 10 Å of amorphous Si₃N₄, with no vacuum. In the plane the Si has r²SCAN's lattice constant (a = 5.444 Å). The film is one small network of about 2.9 g/cm³, which stands in for the glass. 12% of its atoms are H, which its band edges and permittivity leave out. The channel's atoms with one, two and three bonds to N number 1, 6 and 2 at interface 1, and 2, 5 and 3 at interface 2. The cell has one twofold N atom and one fourfold N atom. The cell is one of 48 networks that were annealed by switching bonds under a model of springs, with 18 H atoms on chosen sorts of site. The learned potential PET-MAD relaxed the lowest, and r²SCAN chose among eight for a low energy, a clean gap, a small field in the channel and a usual density. The cell was aged until 47 anneals and pushes with PET-MAD proposed nothing that r²SCAN put 0.01 eV lower. r²SCAN then relaxed its atoms and its period. A real interface has many local structures, and this is only one.", "method": "Plane-wave PAW DFT in our DFT code, with waves that fade out about a cutoff of 510 eV and end at 561, the one k-point (¼, ¼, ¼) and 0.01 eV of Gaussian smearing. The meta-GGA r²SCAN and the screened hybrid HSE06 each relaxed all the atoms, at a fixed lattice. The learned potential PET-MAD, which knows no charge, relaxed 52 starts of the bare defect and 84 with the passivant, and proposed their forms. Rough neutral single points, and then the relaxed states' orbitals, suggested which charges could be stable with the Fermi level between about -1.5 and 2.7 eV on HSE06's scale below. No charge past ±4 was tried, nor past ±2 in a cell that differs from the clean one only by an O atom or an added H. r²SCAN relaxed the likeliest forms, and any that were built by rule, with the charge +3, +2, +1, 0 or −1 when bare and +2, +1, 0, −1 or −2 with the passivant. In each charge that the bare defect or the passivated one held, it also relaxed any new form among the lowest two that another learned potential found from those forms and 32 or more distortions. For the bare and the passivated defect that search had two rounds, whose starts and forms are counted together, repeats included. The second had more and other distortions, and handed up to twice as many forms to r²SCAN. HSE06 relaxed the lowest of them, and further starts. Each charge's lowest state was then solved again with a free spin and a search for lower electronic states. A charge counts only if it stays at the defect, and its periodic images are removed by this study's own solution of Komsa and Pasquarello's model for layered dielectrics. The single points are only of the charges that HSE06 holds. So small a cell can't show a shallow level. A layer's band edges are calculated apart, in the same functional on a k-mesh, and lined up by the potential at its inner atoms. They are the bulk material's, and lack a thin layer's confinement, though a monolayer's are those of the lone sheet. A crystal's have r²SCAN's shift from spin–orbit coupling, which nothing else has, and a glass's lie in the tails of its bands. No energy has vibrations or temperature.", "known_errors": "Against 10 measured activation energies of H₂'s reaction with dangling bonds and of the H's loss, with zero-point terms, HSE06 was 0.35 eV off on average (16% of their size). That missed our marks, but beat predicting no change between like cases. The others' mean misses were: HISS 0.36 eV (17%), r²SCAN 0.39 eV (18%). At the Si and Ge of a channel, its barriers counted from H₂ in the gas were on average 0.33 eV too low (21%), and its energies to free an H atom 0.48 eV too high (18%). Some of the measured barriers count from H₂ dissolved in the oxide, which could move that first error by 0.1 eV (6%) either way. Those are all in Si, SiGe, SiC or SiO₂, and no other material's, passivant's or step's energy was checked. r²SCAN's anharmonic X–H stretches were on average 2.6% from 12 measured ones, some of them on free surfaces. That failed our check, as it did no better between like cases than predicting no change. Against 10 measured levels of dangling bonds at Si and SiC under SiO₂, HSE06 was 0.58 eV off on average (28% of the gap). That failed our check, as it did no better between like cases than predicting no change. On Si its +1/0 levels were on average 0.31 eV too low (28%), and its 0/−1 levels 0.13 eV too high (12%). On SiC those of a C adatom over a second-layer C, which may not be the measured centre, were 2.01 eV too high (62%). Against 46 measured levels of main-group defects in bulk crystals, placed in the middle of such stacks' channels, HSE06 gave a value for 43, and was 0.13 eV off on average (7% of the gap). That missed our marks, but beat predicting no change between like cases. Against 24 measured levels of transition metals placed likewise, HSE06 was 0.18 eV off on average (13% of the gap). That passed our check. Against 9 measured levels in insulators, which are less surely assigned, HSE06 gave a value for 7, and was 0.54 eV off on average (8% of the insulator's calculated gap), mostly too low. That missed our marks, but beat predicting no change between like cases. Against 36 measured valence offsets at insulators, HSE06 was 0.73 eV off on average (36% of their size), mostly too low. That missed our marks, but beat predicting no change between like cases. HSE06's isotropic hyperfine couplings were a median of 22% from 9 measured ones. That missed our marks, but beat predicting no change between like cases. This stack's HSE06 barrier for holes from Si into amorphous Si₃N₄, as a mean over its interfaces, is 0.43 eV (23%) under the median of 5 laboratories' measurements. This stack's HSE06 barrier for electrons from the valence edge of Si into amorphous Si₃N₄, as a mean over its interfaces, is 0.20 eV (6%) under one laboratory's measurement. At the nitride's K centre (a dangling bond on Si with three N behind it), HSE06 had the neutral's spin on that Si, as measured, at 6 of 6 sites, and the measured negative U at 2 of 6 sites (with no value at 1). The mean of its two levels was 1.22 eV too low (27% of the gap). This is no independent check. A 4×4 k-mesh moved r²SCAN's formation energies of seven defects by up to 0.03 eV (about 1%) in a stack on Si that is 12 Å wide, and a Si vacancy's by 0.18 eV (about 5%) in one of 11 Å. The search for forms had one round unless the method says two, and it can miss a lower one, above all in a glass. After one round, a harder search put some charge over 0.1 eV lower in r²SCAN in 18 of 70 random defects, by 0.55 eV on average (19% of those formation energies) and up to 1.3. After two, a third round did so in 8 of 50 others, by 0.47 eV on average (23% of those formation energies) and up to 1.0. A state with fewer than two unpaired electrons had our DFT code's light search for lower electronic states, and its standard one lowered none of 180 such states. In 139 defects, VASP's r²SCAN levels on the same structures differed by 0.02 eV on average (0.8% of the first layer's HSE06 gap). In 73 cases drawn at random, a wider search from another seed found a passivated form over 0.1 eV lower in r²SCAN for 21, by up to 3.44 eV (74% of its binding energy). In 69 cases, VASP's r²SCAN binding energy on the same structures differed by 0.03 eV on average (0.5%).", "notes": ["The lone interstitial: In HSE06's charge +1 it brings the new bonds Si55–H254 and Si65–H254. In HSE06's charge −1 it brings the new bond Si55–H254.", "Bare: In HSE06 these atoms have left their sites in the clean stack, by up to 1.8 Å: in charge +1 and 0, Si110. The energies and levels of such a charge include that rearrangement.", "With the passivant: In HSE06 these atoms have left their sites in the clean stack, by up to 1.8 Å: in charge +2 and +1, Si110; in charge 0, −1 and −2, N219. The energies and levels of such a charge include that rearrangement.", "With the passivant: At a level outside the gap of Si, one of the two charges would in time give its carrier to those bands. It stays at the defect here, since this thin cell's gap is wider or its own atoms hold it."], "conventions": "Edges, levels and orbitals count from each functional's own valence edge of Si, where that layer comes nearest to the bare defect, though a lone interstitial inside that layer counts from the edge at its own place. A built-in field makes that edge vary with depth, which moves any energy that changes the charge. A binding energy is what it takes to remove the passivant, and a reaction energy is negative where passivation gives energy off. An energy at an edge or at mid-gap has the Fermi level there in Si, and each defect in its lowest held charge. Atoms keep their numbers in the clean stack, added ones follow those, and z runs across the layers. Each near atom is at its periodic image nearest the defect, so a bond may cross the cell's edge. An IAO charge is an atom's charge in our DFT code's intrinsic atomic orbitals.", "band_edges_eV": {"HSE06": {"Si": {"valence": 0.0, "conduction": 1.13}, "amorphous Si₃N₄": {"valence": -1.51, "conduction": 2.93}}, "HISS": {"Si": {"valence": 0.0, "conduction": 1.41}, "amorphous Si₃N₄": {"valence": -1.79, "conduction": 3.48}}, "TASK": {"Si": {"valence": 0.0, "conduction": 1.0}, "amorphous Si₃N₄": {"valence": -1.4, "conduction": 3.11}}, "r²SCAN": {"Si": {"valence": 0.0, "conduction": 0.76}, "amorphous Si₃N₄": {"valence": -1.17, "conduction": 2.38}}, "G₀W₀ from HSE06, in the bulk crystal, on HSE06's scale, with no like correction to the defect's levels": {"known_error": "G₀W₀'s edges aren't shown to be better than the hybrids'. It has no vertex terms or vibrations, its gap of Si is 1.41 eV, or 26% over the 1.12 measured at room temperature, and a start from r²SCAN made seven crystals' gaps 6 to 15% narrower.", "Si": {"valence": -0.55, "conduction": 0.86}}}, "binding_energy_eV": {"against a free H atom": {"with both in charge +1": {"HSE06": 2.12, "HISS": 2.16, "r²SCAN": 2.1}, "with both in charge 0": {"HSE06": 2.84, "HISS": 3.06, "r²SCAN": 2.88}, "with both in charge −1": {"HSE06": 1.82, "HISS": 2.05, "r²SCAN": 1.93}, "at the valence edge": {"HSE06": 2.48, "HISS": 2.56, "r²SCAN": 2.74}, "at mid-gap": {"HSE06": 2.84, "HISS": 3.06, "r²SCAN": 2.81}, "at the conduction edge": {"HSE06": 2.27, "HISS": 2.4, "r²SCAN": 2.43}}, "against interstitial H, as found at one place 8.5 Å into the Si": {"at the valence edge, where HSE06 gives that the charge +1": {"HSE06": 0.96, "r²SCAN": 1.36}, "at mid-gap, where HSE06 gives that the charge +1": {"HSE06": 1.88, "r²SCAN": 1.82}, "at the conduction edge, where HSE06 gives that the charge −1": {"HSE06": 1.34, "r²SCAN": 1.54}}}, "reaction_energy_at_mid-gap_eV": {"exchanging atoms with H₂ molecules": {"HSE06": -0.57, "HISS": -0.8, "r²SCAN": -0.48}}, "effect on the gap of Si": {"bare, it has a deep level in the gap; with the passivant, it is neutral across the gap": ["HSE06", "HISS", "TASK", "r²SCAN"]}, "lowest_held_charges_as_the_Fermi_level_rises_through_that_gap": {"bare": {"HSE06": ["+1", "0", "−1"], "HISS": ["+1", "0", "−1"], "TASK": ["+1", "0", "−1"], "r²SCAN": ["+1", "0", "−1"]}, "passivated": {"HSE06": ["0"], "HISS": ["0"], "TASK": ["0"], "r²SCAN": ["0"]}}, "charge_transition_levels_eV": {"bare": {"+1/0": {"HSE06": 0.36, "HISS": 0.5, "TASK": 0.13, "r²SCAN": 0.14}, "0/−1": {"HSE06": 0.56, "HISS": 0.75, "TASK": 0.15, "r²SCAN": 0.31}}, "passivated": {"+2/+1, which are never the lowest together in HSE06": {"HSE06": -0.02, "HISS": 0.04, "TASK": -0.17}, "+2/0": {"HSE06": -0.19, "HISS": -0.18, "TASK": -0.57}, "+1/0, which are never the lowest together in HSE06": {"HSE06": -0.36, "HISS": -0.41, "TASK": -0.97, "r²SCAN": -0.64}, "0/−1, which are never the lowest together in HSE06": {"HSE06": 1.58, "HISS": 1.75, "TASK": 1.43, "r²SCAN": 1.26}, "0/−2": {"HSE06": 1.38, "HISS": 1.63, "TASK": 1.21, "r²SCAN": 1.1}, "−1/−2, which are never the lowest together in HSE06": {"HSE06": 1.17, "HISS": 1.51, "TASK": 0.98, "r²SCAN": 0.93}}}, "agreement_of_the_functionals": {"spread_of_the_binding_energy_at_mid-gap": "0.25 eV, or 9% of HSE06's binding energy", "all_give_the_reaction_with_the_elements_one_sign": true}, "bare_at_mid-gap_in_HSE06": [{"charge": "−1", "net_spin_moment_mu_B": 0, "atoms": [{"atom": "B254", "bonds_angstrom": {"N225": 1.584, "N219": 1.638, "Si103": 2.136, "Si104": 2.219}, "bond_angles_degrees": [101.6, 102.5, 107.8, 110.2, 116.6, 118.0], "iao_charge": -0.07}], "new_bonds_angstrom": {"Si103–B254": 2.14, "Si104–B254": 2.22, "N219–B254": 1.64, "N225–B254": 1.58}, "largest_move_of_a_host_atom_angstrom": {"within 5 Å": 0.28, "beyond": 0.06}, "included_correction_for_periodic_images_eV": 0.07}], "passivated_in_HSE06": [{"charge": "+2", "net_spin_moment_mu_B": 0, "atoms": [{"atom": "B254", "bonds_angstrom": {"N219": 1.419, "N225": 1.526, "Si104": 2.101}, "bond_angles_degrees": [102.8, 119.6, 137.5], "iao_charge": 0.13}, {"atom": "H255", "bonds_angstrom": {"N225": 1.025}, "iao_charge": 0.33}, {"atom": "Si84", "bonds_angstrom": {"Si96": 2.355, "Si75": 2.384, "Si77": 2.391}, "bond_angles_degrees": [103.1, 107.1, 108.5], "iao_charge": 0.06, "iao_charge_in_the_clean_stack": -0.01}, {"atom": "Si94", "bonds_angstrom": {"Si82": 2.454, "Si102": 2.455, "Si104": 2.484, "Si110": 2.527}, "bond_angles_degrees": [74.2, 80.5, 85.9, 114.1, 115.2, 122.4], "iao_charge": -0.11, "iao_charge_in_the_clean_stack": 0.0}, {"atom": "Si102", "bonds_angstrom": {"N201": 1.78, "Si111": 2.344, "Si95": 2.445, "Si94": 2.455}, "bond_angles_degrees": [90.3, 100.0, 109.1, 111.2, 119.3, 125.9], "iao_charge": 0.39, "iao_charge_in_the_clean_stack": -0.09}, {"atom": "Si110", "bonds_angstrom": {"N225": 1.9, "Si103": 2.347, "Si101": 2.514, "Si94": 2.527}, "bond_angles_degrees": [92.3, 104.3, 105.4, 106.2, 117.9, 131.4], "iao_charge": 0.46, "iao_charge_in_the_clean_stack": 0.8}, {"atom": "N201", "bonds_angstrom": {"Si121": 1.72, "Si102": 1.78, "Si183": 1.788}, "bond_angles_degrees": [103.2, 116.4, 140.4], "iao_charge": -1.06, "iao_charge_in_the_clean_stack": -1.08}], "new_bonds_angstrom": {"Si94–Si110": 2.53, "Si102–N201": 1.78, "Si103–Si110": 2.35, "Si104–B254": 2.1, "N219–B254": 1.42, "N225–B254": 1.53, "N225–H255": 1.02}, "broken_bonds_angstrom": {"Si84–Si94": 2.67, "Si102–Si110": 3.39, "Si110–N201": 3.55}, "largest_move_of_a_host_atom_angstrom": {"within 5 Å": 1.8, "beyond": 0.77}, "localised_orbitals": [{"eV": -0.02, "spin": "both", "filling": 0.0, "share_on_the_near_atoms": 0.36, "largest_shares": {"Si110": 0.16, "Si84": 0.13, "Si94": 0.08, "Si101": 0.05}}], "included_correction_for_periodic_images_eV": 0.2}, {"charge": "+1", "net_spin_moment_mu_B": 1, "atoms": [{"atom": "B254", "bonds_angstrom": {"N219": 1.423, "N225": 1.525, "Si104": 2.107}, "bond_angles_degrees": [103.2, 119.2, 137.5], "iao_charge": 0.13}, {"atom": "H255", "bonds_angstrom": {"N225": 1.024}, "iao_charge": 0.33}, {"atom": "Si84", "bonds_angstrom": {"Si96": 2.351, "Si75": 2.379, "Si77": 2.395}, "bond_angles_degrees": [102.1, 105.1, 107.2], "iao_charge": -0.04, "iao_charge_in_the_clean_stack": -0.01}, {"atom": "Si94", "bonds_angstrom": {"Si82": 2.411, "Si104": 2.43, "Si102": 2.439, "Si110": 2.499}, "bond_angles_degrees": [76.7, 82.6, 85.9, 114.6, 117.0, 122.4], "iao_charge": -0.06, "iao_charge_in_the_clean_stack": 0.0}, {"atom": "Si102", "bonds_angstrom": {"N201": 1.792, "Si111": 2.336, "Si94": 2.439, "Si95": 2.444}, "bond_angles_degrees": [90.5, 100.7, 110.2, 110.4, 118.0, 125.6], "iao_charge": 0.37, "iao_charge_in_the_clean_stack": -0.09}, {"atom": "Si110", "bonds_angstrom": {"N225": 1.909, "Si103": 2.332, "Si101": 2.468, "Si94": 2.499}, "bond_angles_degrees": [92.9, 104.4, 105.3, 105.6, 116.5, 132.8], "iao_charge": 0.35, "iao_charge_in_the_clean_stack": 0.8}, {"atom": "N201", "bonds_angstrom": {"Si121": 1.72, "Si183": 1.785, "Si102": 1.792}, "bond_angles_degrees": [103.4, 116.3, 140.3], "iao_charge": -1.06, "iao_charge_in_the_clean_stack": -1.08}], "new_bonds_angstrom": {"Si94–Si110": 2.5, "Si102–N201": 1.79, "Si103–Si110": 2.33, "Si104–B254": 2.11, "N219–B254": 1.42, "N225–B254": 1.53, "N225–H255": 1.02}, "broken_bonds_angstrom": {"Si84–Si94": 2.71, "Si102–Si110": 3.36, "Si110–N201": 3.52}, "largest_move_of_a_host_atom_angstrom": {"within 5 Å": 1.78, "beyond": 0.73}, "hirshfeld_spins": {"Si110": 0.19, "Si84": 0.19, "Si94": 0.08, "Si101": 0.05}, "hyperfine_couplings_MHz": [{"atom": "Si110", "isotope": "Si-29", "isotropic": -261.9, "principal_values": [-327.7, -230.0, -227.9]}, {"atom": "Si84", "isotope": "Si-29", "isotropic": -248.2, "principal_values": [-298.8, -223.1, -222.6]}, {"atom": "Si82", "isotope": "Si-29", "isotropic": -56.6, "principal_values": [-65.6, -52.8, -51.5]}, {"atom": "Si101", "isotope": "Si-29", "isotropic": -27.4, "principal_values": [-39.9, -21.7, -20.5]}], "localised_orbitals": [{"eV": 0.53, "spin": "down", "filling": 0.0, "share_on_the_near_atoms": 0.38, "largest_shares": {"Si110": 0.16, "Si84": 0.15, "Si94": 0.08, "Si101": 0.05}}], "included_correction_for_periodic_images_eV": 0.08}, {"charge": "0", "net_spin_moment_mu_B": 0, "atoms": [{"atom": "B254", "bonds_angstrom": {"N219": 1.435, "N225": 1.494, "Si103": 2.06}, "bond_angles_degrees": [113.6, 121.4, 123.3], "iao_charge": 0.2}, {"atom": "H255", "bonds_angstrom": {"Si109": 1.489}, "iao_charge": -0.13}, {"atom": "Si109", "bonds_angstrom": {"H255": 1.489, "N211": 1.789, "Si100": 2.332, "Si105": 2.414}, "bond_angles_degrees": [97.6, 101.8, 106.5, 107.8, 111.8, 129.9], "iao_charge": 0.53, "iao_charge_in_the_clean_stack": 0.8}, {"atom": "N219", "bonds_angstrom": {"B254": 1.435, "Si184": 1.765, "Si186": 1.808}, "bond_angles_degrees": [83.8, 118.7, 153.5], "iao_charge": -0.86, "iao_charge_in_the_clean_stack": -1.04}, {"atom": "Si184", "bonds_angstrom": {"N228": 1.642, "N238": 1.715, "N229": 1.751, "N219": 1.765}, "bond_angles_degrees": [88.3, 98.7, 105.8, 113.2, 121.2, 130.2], "iao_charge": 1.47, "iao_charge_in_the_clean_stack": 1.45}, {"atom": "N225", "bonds_angstrom": {"B254": 1.494, "Si110": 1.81, "Si104": 1.831}, "bond_angles_degrees": [114.3, 115.7, 127.1], "iao_charge": -0.83, "iao_charge_in_the_clean_stack": -1.06}], "new_bonds_angstrom": {"Si103–B254": 2.06, "Si104–N225": 1.83, "Si109–H255": 1.49, "Si184–N219": 1.76, "N219–B254": 1.43, "N225–B254": 1.49}, "broken_bonds_angstrom": {"Si109–N219": 3.92, "Si184–N225": 3.34}, "largest_move_of_a_host_atom_angstrom": {"within 5 Å": 1.62, "beyond": 0.31}, "included_correction_for_periodic_images_eV": 0.0, "near_atoms_angstrom": {"B254": [-0.25, -1.24, -0.2], "H255": [0.25, 1.24, 0.2], "N219": [-0.54, -0.93, 1.17], "N225": [0.86, -2.13, -0.63], "Si103": [-1.63, -0.87, -1.69], "Si109": [0.16, 2.65, -0.26], "Si186": [-1.3, 0.04, 2.49], "Si104": [2.17, -1.28, -1.6], "Si184": [-0.71, -2.27, 2.31], "N239": [-1.36, 1.72, 2.67], "Si100": [-1.61, 2.79, -1.77], "Si117": [-3.64, -0.44, -0.5], "N211": [-0.46, 3.6, 1.12], "N229": [-0.54, -1.11, 3.61], "Si105": [2.3, 2.76, -1.37], "N238": [-2.25, -2.83, 1.83], "Si110": [0.84, -3.93, -0.76], "Si174": [-2.0, 3.14, 1.86], "N228": [0.22, -3.61, 2.52], "Si91": [-1.55, -2.78, -3.1], "Si181": [0.66, 4.02, 2.41]}}, {"charge": "−1", "net_spin_moment_mu_B": 1, "atoms": [{"atom": "B254", "bonds_angstrom": {"N219": 1.41, "N225": 1.45, "Si103": 2.025}, "bond_angles_degrees": [109.0, 114.1, 128.6], "iao_charge": 0.1}, {"atom": "H255", "bonds_angstrom": {"Si109": 1.485}, "iao_charge": -0.1}, {"atom": "Si104", "bonds_angstrom": {"Si97": 2.328, "Si94": 2.346, "Si113": 2.356}, "bond_angles_degrees": [107.4, 110.3, 111.4], "iao_charge": -0.09, "iao_charge_in_the_clean_stack": -0.13}, {"atom": "Si109", "bonds_angstrom": {"H255": 1.485, "N211": 1.788, "Si100": 2.336, "Si105": 2.423}, "bond_angles_degrees": [97.2, 102.1, 107.1, 108.1, 111.8, 129.1], "iao_charge": 0.53, "iao_charge_in_the_clean_stack": 0.8}, {"atom": "N219", "bonds_angstrom": {"B254": 1.41, "Si186": 1.68, "Si184": 1.912}, "bond_angles_degrees": [85.8, 88.6, 173.0], "iao_charge": -0.92, "iao_charge_in_the_clean_stack": -1.04}], "new_bonds_angstrom": {"Si103–B254": 2.03, "Si109–H255": 1.49, "Si184–N219": 1.91, "N219–B254": 1.41, "N225–B254": 1.45}, "broken_bonds_angstrom": {"Si109–N219": 3.75}, "largest_move_of_a_host_atom_angstrom": {"within 5 Å": 1.53, "beyond": 0.21}, "hirshfeld_spins": {"Si104": 0.49}, "hyperfine_couplings_MHz": [{"atom": "Si104", "isotope": "Si-29", "isotropic": -272.2, "principal_values": [-398.2, -209.8, -208.5]}, {"atom": "Si87", "isotope": "Si-29", "isotropic": -32.6, "principal_values": [-43.0, -27.9, -27.0]}, {"atom": "Si108", "isotope": "Si-29", "isotropic": -25.5, "principal_values": [-38.6, -19.2, -18.6]}, {"atom": "Si113", "isotope": "Si-29", "isotropic": 12.5, "principal_values": [3.0, 16.6, 18.0]}], "localised_orbitals": [{"eV": 0.28, "spin": "up", "filling": 1.0, "share_on_the_near_atoms": 0.46, "largest_shares": {"Si104": 0.28, "Si108": 0.06, "Si113": 0.05}}], "included_correction_for_periodic_images_eV": 0.08}, {"charge": "−2", "net_spin_moment_mu_B": 0, "atoms": [{"atom": "B254", "bonds_angstrom": {"N219": 1.428, "N225": 1.466, "Si103": 2.021}, "bond_angles_degrees": [106.5, 113.0, 127.3], "iao_charge": 0.08}, {"atom": "H255", "bonds_angstrom": {"Si109": 1.482}, "iao_charge": -0.09}, {"atom": "Si109", "bonds_angstrom": {"H255": 1.482, "N211": 1.796, "Si100": 2.336, "Si105": 2.429}, "bond_angles_degrees": [98.0, 102.0, 106.0, 108.3, 111.3, 129.8], "iao_charge": 0.52, "iao_charge_in_the_clean_stack": 0.8}, {"atom": "N219", "bonds_angstrom": {"B254": 1.428, "Si186": 1.678, "Si184": 1.888}, "bond_angles_degrees": [86.8, 89.3, 175.6], "iao_charge": -0.92, "iao_charge_in_the_clean_stack": -1.04}], "new_bonds_angstrom": {"Si103–B254": 2.02, "Si109–H255": 1.48, "Si184–N219": 1.89, "N219–B254": 1.43, "N225–B254": 1.47}, "broken_bonds_angstrom": {"Si109–N219": 3.73}, "largest_move_of_a_host_atom_angstrom": {"within 5 Å": 1.5, "beyond": 0.22}, "localised_orbitals": [{"eV": 0.93, "spin": "both", "filling": 1.0, "share_on_the_near_atoms": 0.54, "largest_shares": {"Si104": 0.3, "Si113": 0.06, "N225": 0.06, "Si108": 0.05}}], "included_correction_for_periodic_images_eV": 0.3}], "hydrogen's_vibrations_in_r²SCAN": {"charge": "0", "stretches_with_only_that_bond's_atoms_moving_per_cm": [{"bond": "Si109–H255", "length_angstrom": 1.49, "with_H": {"harmonic": 2181, "anharmonic_fundamental": 2117}, "with_D": {"harmonic": 1569, "anharmonic_fundamental": 1536}}], "harmonic_modes_of_its_H_with_all_other_atoms_held_per_cm": [593, 779, 2150], "their_zero_point_energy_eV": {"H": 0.218, "D": 0.154}}, "higher_forms_with_the_passivant": {"charge +1": {"r²SCAN": [{"eV_higher": 0.3, "net_spin_moment_mu_B": 1, "new_bonds_angstrom": {"Si103–B254": 2.24, "Si104–B254": 2.26, "N219–B254": 1.6, "N225–B254": 1.54, "N248–H255": 1.03}}, {"eV_higher": 0.73, "net_spin_moment_mu_B": 1, "new_bonds_angstrom": {"Si103–B254": 2.25, "Si104–B254": 2.21, "Si108–N151": 2.01, "Si113–H255": 1.49, "N219–B254": 1.58, "N225–B254": 1.53}, "broken_bonds_angstrom": {"Si108–Si113": 3.11}}, {"eV_higher": 0.82, "net_spin_moment_mu_B": 1, "new_bonds_angstrom": {"Si104–B254": 2.14, "Si113–H255": 1.49, "N219–B254": 1.51, "N225–B254": 1.47}, "broken_bonds_angstrom": {"Si108–Si113": 3.82}}]}, "charge 0": {"HSE06": [{"eV_higher": 0.16, "net_spin_moment_mu_B": 0, "new_bonds_angstrom": {"Si103–B254": 2.07, "Si104–H255": 1.54, "N219–B254": 1.54, "N225–B254": 1.51}}], "r²SCAN": [{"eV_higher": 0.13, "net_spin_moment_mu_B": 0, "new_bonds_angstrom": {"Si103–B254": 2.08, "Si104–H255": 1.55, "N219–B254": 1.55, "N225–B254": 1.52, "B254–H255": 1.57}}, {"eV_higher": 0.18, "net_spin_moment_mu_B": 0, "new_bonds_angstrom": {"Si103–B254": 2.07, "Si104–B254": 2.12, "N219–H255": 1.02, "N225–B254": 1.45}}, {"eV_higher": 0.24, "net_spin_moment_mu_B": 0, "new_bonds_angstrom": {"Si103–B254": 2.12, "Si104–B254": 2.19, "N219–B254": 1.79, "N219–H255": 1.03, "N225–B254": 1.56}}, {"eV_higher": 0.55, "net_spin_moment_mu_B": 0, "new_bonds_angstrom": {"Si103–B254": 2.15, "Si104–B254": 2.21, "N219–B254": 1.64, "N225–B254": 1.61, "N238–H255": 1.02}}, {"eV_higher": 0.87, "net_spin_moment_mu_B": 0, "new_bonds_angstrom": {"Si103–B254": 2.14, "Si104–B254": 2.16, "Si104–H255": 1.62, "Si113–H255": 1.61, "N219–B254": 1.63, "N225–B254": 1.58}, "broken_bonds_angstrom": {"Si104–Si113": 3.21}}, {"eV_higher": 1.01, "net_spin_moment_mu_B": 0, "new_bonds_angstrom": {"Si103–B254": 2.13, "Si104–B254": 2.21, "N219–B254": 1.66, "N225–B254": 1.6, "N229–H255": 1.03}}]}, "charge −1": {"r²SCAN": [{"eV_higher": 0.08, "net_spin_moment_mu_B": 1, "new_bonds_angstrom": {"Si103–B254": 2.13, "Si104–B254": 2.33, "N219–B254": 1.55, "N219–H255": 1.02, "N225–B254": 1.53}, "broken_bonds_angstrom": {"Si109–N219": 3.55}}, {"eV_higher": 0.33, "net_spin_moment_mu_B": 1, "new_bonds_angstrom": {"Si103–B254": 2.12, "Si104–B254": 2.27, "N219–B254": 1.58, "N219–H255": 1.03, "N225–B254": 1.55}, "broken_bonds_angstrom": {"Si109–N219": 2.84}}]}, "charge −2": {"r²SCAN": [{"eV_higher": 0.31, "net_spin_moment_mu_B": 0, "new_bonds_angstrom": {"Si103–B254": 2.14, "Si104–B254": 2.31, "N219–B254": 1.55, "N219–H255": 1.02, "N225–B254": 1.53}, "broken_bonds_angstrom": {"Si109–N219": 3.83}}]}}, "charges_tried_and_not_held_with_the_passivant": {"r²SCAN": {"+2": "a hole lay in the stack's own filled states, wholly or in part"}}, "run_times": ["r²SCAN relaxation in our DFT code, 24 runs (253 to 254 atoms): 48 to 325 s each on 16 vCPUs (AMD EPYC, Intel Xeon).", "search of the defect's forms with the learned potential PET-MAD, 6 runs (253 to 254 atoms): 294 to 618 s each on 16 vCPUs (AMD EPYC, Intel Xeon).", "r²SCAN single point with a search for lower states in our DFT code, 4 runs (253 to 254 atoms): 81 to 164 s each on 16 vCPUs (AMD EPYC).", "r²SCAN rough single points on the proposed forms in our DFT code, 13 runs (253 to 254 atoms): 26 to 319 s each on 16 vCPUs (AMD EPYC, AMD EPYC 9755, Intel Xeon, Intel Xeon 6975P-C).", "r²SCAN relaxation in our DFT code, 77 runs (253 to 254 atoms): 10 to 26 s each on one H100.", "relaxations with a learned potential, and not DFT, 20 runs (253 to 254 atoms): 5 to 20 s each on one shared H100.", "r²SCAN single point with a search for lower states in our DFT code, 11 runs (253 to 254 atoms): 11 to 24 s each on one H100.", "HSE06 relaxation in our DFT code (253 atoms): 280 s on 16 vCPUs (AMD EPYC).", "HSE06 single point with a search for lower states in our DFT code (253 atoms): 389 s on 32 vCPUs (AMD EPYC).", "HSE06 relaxation in our DFT code, 16 runs (253 to 254 atoms): 14 to 30 s each on one H100.", "HSE06 single point with a search for lower states in our DFT code, 9 runs (253 to 254 atoms): 30 to 36 s each on one H100.", "HISS single point with a search for lower states in our DFT code, 8 runs (253 to 254 atoms): 44 to 63 s each on one H100.", "HISS single point with a search for lower states in our DFT code (253 atoms): 376 s on 32 vCPUs (AMD EPYC).", "TASK single point with a search for lower states in our DFT code, 8 runs (253 to 254 atoms): 10 to 16 s each on one H100.", "TASK single point with a search for lower states in our DFT code (253 atoms): 80 s on 16 vCPUs (AMD EPYC).", "r²SCAN displacements of hydrogen in our DFT code (254 atoms): 464 s on 16 vCPUs (AMD EPYC 9755).", "HSE06 relaxation in our DFT code (254 atoms): 26 s on one H200.", "HSE06 single point with a search for lower states in our DFT code, 2 runs (254 atoms): 33 s each on one H200."]}